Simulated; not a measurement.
{"formula": "(NH4)2Nd2(CO3)(C2O4)3·2H2O", "space_group": "P-1", "property": "electric field gradients and quadrupole couplings", "method": {"name": "r²SCAN+rVV10", "program": "our DFT code", "known_error": "In our tests on 74 crystals, 83 quadrupole couplings of various elements lay typically 10% from the measured ones, and within 25% four times in five, though small ones can be far off."}, "notes": ["The gradients are for atoms at rest. Vzz is the tensor's principal value of largest size. A coupling is the size of eQVzz/h, for the isotope's tabulated quadrupole moment Q (Stone, IAEA, INDC(NDS)-0833, 2021). A site's number counts its element's sites in the structure's order.", "Our tests had no ²H, and no ¹⁴N in a molecule. Where water or a CH₃, NH₃ or NH₄ group turns, a measured coupling is an average, and can be far smaller.", "Any hyperfine field from the 4f moments of Nd is left out.", "The remaining notes are on the crystal's structure and ground state.", "Nd is calculated as trivalent, with its 4f electrons held in the core, so their moment and levels are left out. Its PAW file is pslibrary's, regenerated with an added f projector that was set by agreement with VASP.", "The gap in r²SCAN+rVV10 is usually too narrow, but the 4f levels that are left out, above all Pr's and Tb's, can really lie inside a wide gap, and make the real one narrower still."], "caution": "Some of these results are doubtful; see the notes after them.", "structure": {"cell": {"a": 8.555, "b": 9.357, "c": 10.322, "alpha": 73.89, "beta": 88.14, "gamma": 81.32}, "sites": [["N", "2i", 0.2018, 0.3597, 0.3391], ["N", "2i", 0.2771, 0.7856, 0.8527], ["H", "2i", 0.1287, 0.6674, 0.3115], ["H", "2i", 0.1441, 0.761, 0.1684], ["H", "2i", 0.1523, 0.2718, 0.3231], ["H", "2i", 0.1814, 0.4531, 0.2579], ["H", "2i", 0.1543, 0.3861, 0.4237], ["H", "2i", 0.1947, 0.7738, 0.7877], ["H", "2i", 0.2372, 0.8758, 0.8903], ["H", "2i", 0.2991, 0.6878, 0.9318], ["H", "2i", 0.3226, 0.329, 0.3523], ["H", "2i", 0.3741, 0.4286, 0.0497], ["H", "2i", 0.3809, 0.8047, 0.8024], ["H", "2i", 0.4292, 0.5299, 0.1294], ["Nd", "2i", 0.1959, 0.3044, 0.8199], ["Nd", "2i", 0.3513, 0.899, 0.4103], ["C", "2i", 0.01, 0.9332, 0.5643], ["C", "2i", 0.009, 0.573, 0.9441], ["C", "2i", 0.2634, 0.5643, 0.5457], ["C", "2i", 0.2795, 0.0155, 0.0814], ["C", "2i", 0.3092, 0.133, 0.6359], ["C", "2i", 0.3665, 0.1386, 0.1084], ["C", "2i", 0.3867, 0.5765, 0.6473], ["O", "2i", 0.051, 0.3048, 0.0353], ["O", "2i", 0.0868, 0.6811, 0.2202], ["O", "2i", 0.0827, 0.5574, 0.8404], ["O", "2i", 0.1052, 0.0796, 0.3566], ["O", "2i", 0.1384, 0.846, 0.5802], ["O", "2i", 0.1641, 0.1464, 0.6628], ["O", "2i", 0.1709, 0.4699, 0.5843], ["O", "2i", 0.2287, 0.0383, 0.9634], ["O", "2i", 0.2682, 0.6509, 0.4284], ["O", "2i", 0.2689, 0.9023, 0.1781], ["O", "2i", 0.3412, 0.5217, 0.075], ["O", "2i", 0.3888, 0.2464, 0.0085], ["O", "2i", 0.3732, 0.0654, 0.5493], ["O", "2i", 0.3989, 0.48, 0.7595], ["O", "2i", 0.4056, 0.1905, 0.6959], ["O", "2i", 0.4114, 0.1217, 0.2268], ["O", "2i", 0.4649, 0.684, 0.6079]], "relaxed_in": "r²SCAN+rVV10", "starting_structure": "a calculated one from the Materials Project"}, "values": {"sites": {"N1": {"Vzz_1e21_V_per_m2": 0.6, "asymmetry": 0.37, "Vzz_axis": "at 13° to the line to its nearest atom, an H", "isotope": "14N", "quadrupole_coupling_size_MHz": 0.296, "highest_NQR_line_MHz": 0.249}, "N2": {"Vzz_1e21_V_per_m2": -0.49, "asymmetry": 0.85, "Vzz_axis": "at 76° to the line to its nearest atom, an H", "isotope": "14N", "quadrupole_coupling_size_MHz": 0.241, "highest_NQR_line_MHz": 0.232}, "H1": {"Vzz_1e21_V_per_m2": 3.18, "asymmetry": 0.15, "isotope": "2H", "quadrupole_coupling_size_MHz": 0.22, "highest_NQR_line_MHz": 0.173}, "H2": {"Vzz_1e21_V_per_m2": 3.62, "asymmetry": 0.11, "isotope": "2H", "quadrupole_coupling_size_MHz": 0.25, "highest_NQR_line_MHz": 0.195}, "H3": {"Vzz_1e21_V_per_m2": 2.71, "asymmetry": 0.03, "isotope": "2H", "quadrupole_coupling_size_MHz": 0.187, "highest_NQR_line_MHz": 0.142}, "H4": {"Vzz_1e21_V_per_m2": 2.99, "asymmetry": 0.03, "isotope": "2H", "quadrupole_coupling_size_MHz": 0.207, "highest_NQR_line_MHz": 0.156}, "H5": {"Vzz_1e21_V_per_m2": 2.98, "asymmetry": 0.01, "isotope": "2H", "quadrupole_coupling_size_MHz": 0.206, "highest_NQR_line_MHz": 0.155}, "H6": {"Vzz_1e21_V_per_m2": 3.01, "asymmetry": 0.03, "isotope": "2H", "quadrupole_coupling_size_MHz": 0.208, "highest_NQR_line_MHz": 0.158}, "H7": {"Vzz_1e21_V_per_m2": 2.75, "asymmetry": 0.0, "isotope": "2H", "quadrupole_coupling_size_MHz": 0.19, "highest_NQR_line_MHz": 0.143}, "H8": {"Vzz_1e21_V_per_m2": 2.46, "asymmetry": 0.0, "isotope": "2H", "quadrupole_coupling_size_MHz": 0.17, "highest_NQR_line_MHz": 0.128}, "H9": {"Vzz_1e21_V_per_m2": 2.72, "asymmetry": 0.01, "isotope": "2H", "quadrupole_coupling_size_MHz": 0.188, "highest_NQR_line_MHz": 0.142}, "H10": {"Vzz_1e21_V_per_m2": 3.64, "asymmetry": 0.12, "isotope": "2H", "quadrupole_coupling_size_MHz": 0.251, "highest_NQR_line_MHz": 0.196}, "H11": {"Vzz_1e21_V_per_m2": 2.93, "asymmetry": 0.0, "isotope": "2H", "quadrupole_coupling_size_MHz": 0.202, "highest_NQR_line_MHz": 0.152}, "H12": {"Vzz_1e21_V_per_m2": 3.57, "asymmetry": 0.11, "isotope": "2H", "quadrupole_coupling_size_MHz": 0.247, "highest_NQR_line_MHz": 0.192}, "Nd1": {"Vzz_1e21_V_per_m2": null}, "Nd2": {"Vzz_1e21_V_per_m2": null}, "C1": {"Vzz_1e21_V_per_m2": 3.9, "asymmetry": 0.29}, "C2": {"Vzz_1e21_V_per_m2": 3.78, "asymmetry": 0.26}, "C3": {"Vzz_1e21_V_per_m2": 3.88, "asymmetry": 0.29}, "C4": {"Vzz_1e21_V_per_m2": 3.75, "asymmetry": 0.24}, "C5": {"Vzz_1e21_V_per_m2": 2.83, "asymmetry": 0.34}, "C6": {"Vzz_1e21_V_per_m2": 3.87, "asymmetry": 0.27}, "C7": {"Vzz_1e21_V_per_m2": 3.75, "asymmetry": 0.25}, "O1": {"Vzz_1e21_V_per_m2": -12.7, "asymmetry": 0.44, "isotope": "17O", "quadrupole_coupling_size_MHz": 7.87, "highest_NQR_line_MHz": 2.28}, "O2": {"Vzz_1e21_V_per_m2": -13.2, "asymmetry": 0.75, "isotope": "17O", "quadrupole_coupling_size_MHz": 8.17, "highest_NQR_line_MHz": 2.25}, "O3": {"Vzz_1e21_V_per_m2": -12.4, "asymmetry": 0.51, "isotope": "17O", "quadrupole_coupling_size_MHz": 7.67, "highest_NQR_line_MHz": 2.2}, "O4": {"Vzz_1e21_V_per_m2": -11.9, "asymmetry": 0.59, "isotope": "17O", "quadrupole_coupling_size_MHz": 7.37, "highest_NQR_line_MHz": 2.09}, "O5": {"Vzz_1e21_V_per_m2": -11.9, "asymmetry": 0.55, "isotope": "17O", "quadrupole_coupling_size_MHz": 7.38, "highest_NQR_line_MHz": 2.1}, "O6": {"Vzz_1e21_V_per_m2": -10.6, "asymmetry": 0.91, "isotope": "17O", "quadrupole_coupling_size_MHz": 6.56, "highest_NQR_line_MHz": 1.76}, "O7": {"Vzz_1e21_V_per_m2": -12.3, "asymmetry": 0.47, "isotope": "17O", "quadrupole_coupling_size_MHz": 7.62, "highest_NQR_line_MHz": 2.2}, "O8": {"Vzz_1e21_V_per_m2": -12.0, "asymmetry": 0.57, "isotope": "17O", "quadrupole_coupling_size_MHz": 7.46, "highest_NQR_line_MHz": 2.12}, "O9": {"Vzz_1e21_V_per_m2": -11.5, "asymmetry": 0.66, "isotope": "17O", "quadrupole_coupling_size_MHz": 7.09, "highest_NQR_line_MHz": 1.98}, "O10": {"Vzz_1e21_V_per_m2": -11.6, "asymmetry": 0.57, "isotope": "17O", "quadrupole_coupling_size_MHz": 7.16, "highest_NQR_line_MHz": 2.03}, "O11": {"Vzz_1e21_V_per_m2": -13.5, "asymmetry": 0.83, "isotope": "17O", "quadrupole_coupling_size_MHz": 8.35, "highest_NQR_line_MHz": 2.27}, "O12": {"Vzz_1e21_V_per_m2": -12.0, "asymmetry": 0.57, "isotope": "17O", "quadrupole_coupling_size_MHz": 7.42, "highest_NQR_line_MHz": 2.11}, "O13": {"Vzz_1e21_V_per_m2": 11.8, "asymmetry": 0.63, "isotope": "17O", "quadrupole_coupling_size_MHz": 7.29, "highest_NQR_line_MHz": 2.05}, "O14": {"Vzz_1e21_V_per_m2": -11.8, "asymmetry": 0.54, "isotope": "17O", "quadrupole_coupling_size_MHz": 7.29, "highest_NQR_line_MHz": 2.08}, "O15": {"Vzz_1e21_V_per_m2": 11.0, "asymmetry": 0.55, "isotope": "17O", "quadrupole_coupling_size_MHz": 6.84, "highest_NQR_line_MHz": 1.95}, "O16": {"Vzz_1e21_V_per_m2": -12.3, "asymmetry": 0.48, "isotope": "17O", "quadrupole_coupling_size_MHz": 7.59, "highest_NQR_line_MHz": 2.19}, "O17": {"Vzz_1e21_V_per_m2": -12.3, "asymmetry": 0.54, "isotope": "17O", "quadrupole_coupling_size_MHz": 7.62, "highest_NQR_line_MHz": 2.17}}}, "ground_state": {"method": "r²SCAN+rVV10", "program": "our DFT code", "energy_above_hull_meV_per_atom": 29, "magnetic_order_without_4f_moments": "none"}, "notes_on_the_results": {"notes": ["In 10²¹ V/m², Vzz comes out as −6.2 (asymmetry 0.67) at Nd1 and −6.68 (asymmetry 0.54) at Nd2. That isn't given as a value, since the 4f electrons are frozen as a round shell, which leaves out their own gradient.", "By Löwdin's projections, N1's p orbital along the axis of Vzz holds 1.40 electrons, and the two across it 1.42 each on average; N2's p orbital along the axis of Vzz holds 1.42 electrons, and the two across it 1.41 each on average. These counts move charge from anions to cations, so they compare only between sites with like neighbours, and to about 0.03 electron. In our tests an imbalance of under 0.2 electron followed the gradient poorly.", "Where the asymmetry is near 1, Vzz's sign and axis say little."]}, "run_times": {"this_property": ["Our DFT code, r²SCAN+rVV10 single point with electric field gradients (80 atoms, 60 k-points): 91 s on 16 vCPUs (Intel Xeon).", "Our DFT code, r²SCAN+rVV10 single point (80 atoms, 60 k-points): 1.9 min on 16 vCPUs (Intel Xeon).", "Together these used 55 vCPU-minutes."]}}